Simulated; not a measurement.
{"formula": "PdAl2", "space_group": "Fm-3m", "property": "vacancy", "of": {"defect": "Al vacancy", "charge": 0}, "method": {"name": "r²SCAN supercell, relaxed in a fixed cell", "program": "dft", "known_error": "In 25 pure metals the vacancy's energy was 0.3 eV from the measured one on average and up to 1.1 eV off; no alloy or metallic compound was checked, and of magnetic compounds only two oxides, whose O vacancies were 0.3 and 0.9 eV too high."}, "notes": ["It is in a supercell of 48 atoms that repeats every 10.2 Å.", "In the compound the chemical potential of Al is at most its element's, and wherever it is lower, the vacancy costs less by as much."], "values": {"formation_energy_with_its_atom_put_in_its_element_eV": 2.04, "the_same_with_no_atom_moved_eV": 2.19, "element_as": "fcc Al (space group Fm-3m)", "change_of_net_moment_muB": 0.0}, "structure": {"cell": {"a": 5.902}, "sites": [["Pd", "4a", 0, 0, 0], ["Al", "8c", 0.25, 0.25, 0.25]], "relaxed_in": "r²SCAN", "starting_structure": "a calculated one from the Materials Project"}, "ground_state": {"method": "r²SCAN", "program": "dft", "energy_above_hull_meV_per_atom": 39, "magnetic_order": "none"}, "notes_on_the_results": {"notes": ["Relaxing moves the nearest atoms: 4 Pd by 0.14 Å inwards on average; 6 Al by 0.08 Å outwards on average.", "The final run's finer k-points raised the vacancy's energy by 0.22 eV, which is included. A learned potential (PET-OMat) gave DFT its first guess, and found no other low minimum by pushing the atoms around this vacancy."]}, "run_times": {"this_property": ["The learned potential PET-OMat, relaxations of a supercell with a vacancy (47 atoms, 1 defect position): 31 s on 16 vCPUs (AMD EPYC).", "r²SCAN relaxation in a fixed cell, 2 runs (3×3×3 k-mesh, 4 steps): 14 s (47 atoms) and 15 s (48 atoms) on 16 vCPUs (AMD EPYC).", "r²SCAN single point, 3 runs (47 atoms): from 20 s (3×3×3 k-mesh, spin-polarised) to 24 s (6×6×6 k-mesh) on 16 vCPUs (AMD EPYC), summing to 65 s.", "r²SCAN single point, 3 runs: from 5 s (3 atoms, 432 k-points) to 27 s (47 atoms, 3×3×3 k-mesh) on 4 vCPUs (AMD EPYC), summing to 38 s.", "Together these used 36 vCPU-minutes.", "Its runs, timed or not, include those on the perfect crystal, but not any shared ones behind its element's energy."]}}